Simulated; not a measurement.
{"formula": "Rb2Mg5Sb4", "space_group": "Cmcm", "property": "relaxed structure and formation energy", "method": {"name": "r²SCAN+rVV10", "program": "dft"}, "notes": ["A learned potential took the relaxation's first steps, and DFT finished it. No distortion of lower symmetry was looked for, except any that an order of spins or orbitals brings, so the crystal may be unstable against one.", "The values with spin–orbit coupling rest on a further run, with no atom moved. All the others leave it out.", "The hull is built from a list of measured and predicted phases of these elements, in the same method. Most of those were relaxed by a learned potential and then loosely by DFT, which in a few left the potential's cell as it was.", "A label such as Mg1 counts that element's sites, in the structure's order.", "The formation energy is relative to bcc Rb, hcp Mg and rhombohedral Sb.", "Our list of phases has no other structure of this formula, so none was compared.", "The gap in r²SCAN+rVV10 is typically 20 to 30% too narrow, by our tests.", "With spin–orbit coupling a gap in r²SCAN+rVV10 is usually too narrow, so it needn't be nearer the real one than the gap without."], "values": {"formation_energy_eV_per_atom": -0.657, "energy_above_hull_meV_per_atom": 0, "cohesive_energy_eV_per_atom": 2.65, "band_gap_eV": 1.81, "gap_is_direct": false, "least_direct_gap_eV": 1.9, "density_g_per_cm3": 3.88, "volume_Å3_per_atom": 30.31, "magnetic_order": "none", "formation_energy_with_spin_orbit_eV_per_atom": -0.656, "band_gap_with_spin_orbit_eV": 1.64, "least_direct_gap_with_spin_orbit_eV": 1.76, "dimensions_of_bonding": 3, "is_polar": false, "nearest_neighbours_Å": {"Mg–Sb": 2.79, "Rb–Sb": 3.71}, "neighbours": {"Rb": "6 Sb (2 at 3.71, 2 at 3.90 and 2 at 4.12 Å), 4 Mg (2 at 3.90 and 2 at 4.12 Å) and 2 Rb at 3.99 Å [2 more Sb at 4.30 Å]", "Mg1": "4 Sb (2 at 2.89 and 2 at 2.91 Å) and 4 Mg (2 at 3.35 and 2 at 3.43 Å)", "Mg2": "4 Sb (1 at 2.79, 2 at 2.89 and 1 at 2.92 Å), 5 Mg at 3.29 to 3.65 Å and 2 Rb at 4.12 Å", "Mg3": "4 Sb (1 at 2.80, 2 at 2.87 and 1 at 2.92 Å), 4 Mg (2 at 3.29, 1 at 3.43 and 1 at 3.64 Å) and 2 Rb at 3.90 Å", "Sb1": "5 Mg at 2.79 to 2.92 Å and 2 Rb at 3.71 Å [2 more Rb at 4.30 Å]", "Sb2": "5 Mg (1 at 2.80, 3 at 2.89 and 1 at 2.92 Å) and 4 Rb (2 at 3.90 and 2 at 4.12 Å)"}, "lowest_mixture_of_other_formulas": [{"formula": "RbMg4Sb3", "space_group": "P4/mmm", "share_of_atoms": 0.727, "formation_energy_eV_per_atom": -0.605, "structure_is_from": "OQMD"}, {"formula": "RbMgSb", "space_group": "P4/nmm", "share_of_atoms": 0.273, "formation_energy_eV_per_atom": -0.735, "structure_is_by_analogy": true}], "energy_above_that_mixture_meV_per_atom": -16}, "structure": {"cell": {"a": 13.063, "b": 7.8, "c": 13.09}, "sites": [["Rb", "8e", 0.217, 0, 0], ["Mg", "4c", 0, 0.0013, 0.25], ["Mg", "8f", 0, 0.3617, 0.6126], ["Mg", "8g", 0.1392, 0.3736, 0.25], ["Sb", "8f", 0, 0.2647, 0.0929], ["Sb", "8g", 0.1602, 0.746, 0.25]], "relaxed_in": "r²SCAN+rVV10", "before_relaxation": {"source": "a guess, made by putting other elements into another crystal's structure, and relaxing or resizing it with learned potentials", "space_group": "Cmcm", "cell": {"a": 13.056, "b": 7.877, "c": 13.14}, "sites": [["Rb", "8e", 0.2162, 0, 0], ["Mg", "4c", 0, 0.0034, 0.25], ["Mg", "8f", 0, 0.3611, 0.6121], ["Mg", "8g", 0.1397, 0.3785, 0.25], ["Sb", "8f", 0, 0.2674, 0.0935], ["Sb", "8g", 0.1597, 0.7488, 0.25]]}}, "notes_on_the_results": {"notes": ["The relaxed crystal is itself among the listed phases, one built by analogy with a form of Rb₂Zn₅Sb₄.", "No moments survive from a start with parallel spins.", "The band gap is indirect, from Γ to a point near k = (0.73, 0, 0). The least direct gap lies at a point near k = (0.67, 0, 0). Here k is in the reciprocal axes of the conventional cell."], "on_the_method": {"known_error": "On compounds with a large volume per atom in our tests, it missed measured formation enthalpies by 0.06 eV per atom and volumes by 1.7% on average. Its competing phases and elements may have used any of our builds. Put on one zero, their energies agreed within 0.13 meV per atom in nine of ten, but about one magnetic run in fifty ended in another state."}}, "run_times": {"relaxation_and_ground_state": ["The learned potential PET-MAD, first guess at the structure, which DFT may not use (22 atoms): 16 s on 4 vCPUs (AMD EPYC).", "r²SCAN+rVV10 single point, 2 runs (22 atoms): 12 s (75 k-points) and 14 s (18 k-points, spin-polarised) on 16 vCPUs (Intel Xeon).", "r²SCAN+rVV10 single point (22 atoms, 16 k-points): 18 s on 4 vCPUs (Intel Xeon).", "r²SCAN+rVV10 relaxation (22 atoms, 18 k-points, 5 steps): 12 s on 16 vCPUs (Intel Xeon).", "r²SCAN+rVV10 single point with band energies, 4 runs (22 atoms, 18 k-points): from 14 s (bands at 10 k-points) to 18 s (bands at 21 k-points) on 16 vCPUs (Intel Xeon), summing to 66 s.", "r²SCAN+rVV10+SOC single point with band energies, 2 runs (22 atoms, 16 k-points): 20 s (with a search for the band edges over many further k-points) and 22 s (bands at 13 k-points) on 16 vCPUs (Intel Xeon).", "Together these used 41 vCPU-minutes."]}}